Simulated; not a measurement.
{"formula": "CaMgGe2O6", "space_group": "C2/c", "property": "Seebeck coefficient against doping and temperature", "of": {"carriers": "holes"}, "method": {"name": "Boltzmann equation at a constant relaxation time, on r²SCAN's bands with spin–orbit coupling", "program": "The DFT code and BoltzTraP2 26.3.1"}, "notes": ["BoltzTraP2 interpolated the bands from 196 k-points that symmetry leaves distinct, and misses further points near the edges by about 2 meV.", "Each mass is that of one parabolic band with as many holes and the same conductivity or Seebeck coefficient.", "The values without an axis are for grains of all orientations side by side. In so low a symmetry the axes are the conductivity's principal ones, which are found anew at each doping and temperature.", "While one sign of carrier conducts, the coefficient depends on how the relaxation time changes with energy, and not on its length. The second set of values has scattering in proportion to the density of states, which in doped crystals missed measurements by more, nearly always falling short, and sometimes had the wrong sign.", "Doping only moves the Fermi level in the static crystal's bands, which is crude at 10²¹ per cm³. Phonon drag and polarons are left out, and whether the crystal can be so doped or so heated isn't calculated.", "The remaining notes are on the crystal's structure and ground state.", "The gap in r²SCAN is typically 20 to 30% too narrow, by our tests."], "caution": "Some of these results are doubtful; see the notes after them.", "structure": {"cell": {"a": 10.124, "b": 8.95, "c": 5.432, "beta": 105.28}, "sites": [["Ca", "4e", 0, 0.1949, 0.25], ["Mg", "4e", 0, 0.5886, 0.25], ["Ge", "8f", 0.2156, 0.0991, 0.7727], ["O", "8f", 0.1081, 0.4089, 0.1333], ["O", "8f", 0.1355, 0.2633, 0.6591], ["O", "8f", 0.1411, 0.0286, 0.0144]], "relaxed_in": "r²SCAN", "starting_structure": "a calculated one from the Materials Cloud three-dimensional crystals database, as copied in the data set Massive Atomic Diversity"}, "values": {"net_doping_per_cm3": [1e+18, 1e+19, 1e+20, 1e+21], "seebeck_coefficient_microvolt_per_K": {"300 K": [679, 481, 287, 118], "600 K": [763, 565, 367, 176], "900 K": [807, 609, 411, 215]}, "seebeck_coefficient_with_scattering_by_density_of_states_microvolt_per_K": {"300 K": [613, 415, 222, 56], "600 K": [701, 503, 306, 118], "900 K": [753, 555, 357, 163]}, "seebeck_coefficient_by_axis_microvolt_per_K": {"best conducting": {"300 K": [688, 490, 295, 123], "600 K": [765, 566, 368, 174], "900 K": [801, 603, 405, 208]}, "second": {"300 K": [647, 449, 253, 123], "600 K": [778, 580, 382, 195], "900 K": [830, 632, 434, 241]}, "third": {"300 K": [679, 481, 286, 80], "600 K": [738, 540, 343, 160], "900 K": [809, 611, 413, 226]}}, "conductivity_over_relaxation_time_1e18_per_ohm_m_s": {"300 K": [0.0083, 0.083, 0.83, 7.4], "600 K": [0.0062, 0.062, 0.62, 5.5], "900 K": [0.0046, 0.045, 0.45, 4.1]}, "conductivity_over_relaxation_time_by_axis_1e18_per_ohm_m_s": {"best conducting": {"300 K": [0.017, 0.17, 1.7, 16], "600 K": [0.013, 0.13, 1.3, 12], "900 K": [0.0097, 0.097, 0.96, 8.7]}, "second": {"300 K": [0.0044, 0.044, 0.42, 3.1], "600 K": [0.0028, 0.028, 0.28, 2.5], "900 K": [0.0022, 0.022, 0.22, 2.1]}, "third": {"300 K": [0.0035, 0.035, 0.35, 2.9], "600 K": [0.0025, 0.025, 0.25, 2.0], "900 K": [0.0017, 0.017, 0.17, 1.5]}}, "fermi_level_below_the_valence_band_top_eV": {"300 K": [-0.14, -0.08, -0.02, 0.07], "600 K": [-0.34, -0.22, -0.1, 0.03], "900 K": [-0.57, -0.39, -0.21, -0.02]}, "conductivity_mass_in_electron_masses": {"300 K": [3.4, 3.4, 3.4, 3.8], "600 K": [4.5, 4.5, 4.6, 5.1], "900 K": [6.2, 6.2, 6.3, 6.8]}, "seebeck_mass_in_electron_masses": {"300 K": [4.2, 4.2, 4.3, 4.4], "600 K": [4.0, 4.0, 4.0, 3.9], "900 K": [3.8, 3.8, 3.8, 3.7]}, "highest_power_factor_over_relaxation_time_1e10_W_per_m_K2_s": {"300 K": 11, "600 K": 17, "900 K": 19}, "doping_at_that_power_factor_per_cm3": {"300 K": 7e+20, "600 K": 9e+20, "900 K": 1e+21}, "seebeck_coefficient_at_that_power_factor_microvolt_per_K": {"300 K": 145, "600 K": 182, "900 K": 215}, "gap_of_these_bands_eV": 4.06}, "ground_state": {"method": "r²SCAN", "program": "dft", "energy_above_hull_meV_per_atom": 0, "magnetic_order": "none"}, "notes_on_the_results": {"notes": ["The bands have a gap of 4.06 eV, against a gap of 4.06 eV without spin–orbit coupling.", "Within 0.3 eV of their top, the valence bands have maxima at the zone-boundary point k = (1, 0, 0) (one valley), at a point near k = (0.47, 0, 0.04) (2 valleys, 0.18 eV lower) and at the zone-boundary point k = (0, 0, 0.5) (one valley, 0.28 eV lower). Here k is in the reciprocal axes of the conventional cell. Valleys with a barrier of under 15 meV between them count as one.", "The highest power factor is sought among the dopings of 10¹⁷ to 10²¹ per cm³ that give the coefficient the carriers' own sign, and leave the Fermi level within 0.5 eV of the gap. At 900 K it is still rising at one of those limits."], "on_the_method": {"known_error": "In our only tests with gaps over 1 eV in r²SCAN, on three oxides and TiCoSb, whose gaps reach 2.2 eV, it fell short of all 14 measured coefficients, typically by a third."}}, "run_times": {"this_property": ["r²SCAN+SOC single point with band energies, 3 runs (20 atoms, 48 k-points): from 34 s (bands at 55 k-points) to 63 s (bands at 135 k-points) on 16 vCPUs (AMD EPYC), summing to 2.2 min.", "BoltzTraP2, band interpolation and Boltzmann transport (20 atoms, 12 bands, 196 irreducible k-points): 6 s on 4 vCPUs (AMD EPYC).", "BoltzTraP2, band interpolation and search for valleys (20 atoms, 12 bands, 196 irreducible k-points): 3 s on 4 vCPUs (AMD EPYC).", "Together these used 37 vCPU-minutes."]}}